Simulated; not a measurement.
{"formula": "CsGd2CuSe3S", "space_group": "Cmcm", "property": "relaxed structure and formation energy", "method": {"name": "r²SCAN+rVV10", "program": "dft"}, "notes": ["A learned potential took the relaxation's first steps, and DFT finished it. No distortion of lower symmetry was looked for, except any that an order of spins or orbitals brings, so the crystal may be unstable against one.", "The hull is built from a list of measured and predicted phases of these elements, in the same method. Most of those were relaxed by a learned potential and then loosely by DFT, which in a few left the potential's cell as it was.", "In our tests the cohesive energies of 22 transition metals missed by 0.4 eV per atom on average, and a compound carries its elements' errors in proportion.", "A label such as Se1 counts that element's sites, in the structure's order.", "Our list of phases has no other structure of this formula, so none was compared.", "The gap in r²SCAN+rVV10 is typically 20 to 30% too narrow, by our tests.", "r²SCAN+rVV10 can choose the wrong magnetic order, or give one to a crystal that really has none."], "structure": {"cell": {"a": 4.115, "b": 14.482, "c": 14.273}, "sites": [["Cs", "4c", 0, 0.0982, 0.25], ["Gd", "8f", 0, 0.3655, 0.0654], ["Cu", "4c", 0, 0.8352, 0.25], ["Se", "4a", 0, 0, 0], ["Se", "8f", 0, 0.2622, 0.6096], ["S", "4c", 0, 0.414, 0.25]], "relaxed_in": "r²SCAN+rVV10", "before_relaxation": {"source": "a calculated one from the Open Quantum Materials Database", "space_group": "Cmcm", "cell": {"a": 4.149, "b": 14.63, "c": 14.364}, "sites": [["Cs", "4c", 0, 0.1018, 0.25], ["Gd", "8f", 0, 0.3665, 0.0667], ["Cu", "4c", 0, 0.8386, 0.25], ["Se", "4a", 0, 0, 0], ["Se", "8f", 0, 0.2598, 0.6087], ["S", "4c", 0, 0.4173, 0.25]]}}, "values": {"formation_energy_eV_per_atom": -1.78, "energy_above_hull_meV_per_atom": 0, "cohesive_energy_eV_per_atom": 4.86, "band_gap_eV": 1.21, "gap_is_direct": false, "least_direct_gap_eV": 1.25, "density_g_per_cm3": 6.09, "volume_Å3_per_atom": 26.58, "magnetic_order": "antiferromagnetic", "kind_of_order_is_decided_in_this_method": true, "net_moment_μB_per_formula_unit": 0.0, "dimensions_of_bonding": 3, "is_polar": false, "nearest_neighbours_Å": {"Cu–S": 2.35, "Cu–Se": 2.45, "Gd–S": 2.73, "Gd–Se": 2.84, "Cs–S": 3.37}, "neighbours": {"Cs": "2 S at 3.37 Å, 6 Se (4 at 3.51 and 2 at 3.84 Å) and 1 Cu at 3.81 Å", "Gd": "1 S at 2.73 Å, 5 Se (2 at 2.84, 1 at 2.91 and 2 at 2.98 Å) and 2 Cu at 3.37 Å [GdSSe₅ octahedron, angles 82 to 98°]", "Cu": "2 S at 2.35 Å, 2 Se at 2.45 Å and 4 Gd at 3.37 Å [CuS₂Se₂ tetrahedron, angles 106 to 122°]", "Se1": "4 Gd at 2.98 Å and 2 Cs at 3.84 Å", "Se2": "1 Cu at 2.45 Å, 3 Gd (2 at 2.84 and 1 at 2.91 Å) and 2 Cs at 3.51 Å", "S": "2 Cu at 2.35 Å (122° apart), 2 Gd at 2.73 Å and 2 Cs at 3.37 Å"}, "lowest_mixture_of_other_formulas": [{"formula": "CsGd2CuSe4", "space_group": "Cmcm", "share_of_atoms": 0.75, "formation_energy_eV_per_atom": -1.739, "structure_is_by_analogy": true}, {"formula": "CsGd2CuS4", "space_group": "Cmcm", "share_of_atoms": 0.25, "formation_energy_eV_per_atom": -1.901, "structure_is_from": "OQMD"}], "energy_above_that_mixture_meV_per_atom": 0}, "notes_on_the_results": {"notes": ["Through its 5 Se and 1 S, Gd shares edges with 5 Gd and 2 Cu, and corners with 3 Gd (Gd–S/Se–Gd 150 to 180°) and 1 Cu. Through its 2 Se and 2 S, Cu shares edges with 4 Gd, and corners with 2 Gd and 2 Cu (Cu–S–Cu 122°). That count leaves out Cs.", "The formation energy is relative to bcc Cs, ferromagnetic hcp Gd, fcc Cu, trigonal Se and orthorhombic S₈.", "The band gap is indirect, from the zone-boundary point k = (0, 1, 0.5) to the zone-boundary point k = (0, 1, 0). At their nearest, the two edges' k-points lie 0.22 Å⁻¹ apart. The least direct gap lies at the zone-boundary point k = (0, 1, 0). Here k is in the reciprocal axes of the conventional cell."], "on_the_method": {"known_error": "On compounds with a large volume per atom in our tests, it missed measured formation enthalpies by 0.06 eV per atom and volumes by 1.7% on average. Its competing phases and elements may have used any of our builds. Put on one zero, their energies agreed within 0.13 meV per atom in nine of ten, but about one magnetic run in fifty ended in another state."}}, "run_times": {"relaxation_and_ground_state": ["The learned potential PET-OMat, first guess at the structure, which DFT may not use (16 atoms): 7 s on 4 vCPUs (AMD EPYC).", "r²SCAN+rVV10 single point (16 atoms, 24 k-points, spin-polarised): 37 s on 4 vCPUs (Intel Xeon).", "r²SCAN+rVV10 single point, 16 runs (spin-polarised): from 9 s (16 atoms, 48 k-points, light settings) to 58 s (16 atoms, 96 k-points) on 16 vCPUs, summing to 7.8 min.", "r²SCAN+rVV10 relaxation, 2 runs (16 atoms, spin-polarised): 17 s (48 k-points, 2 steps) and 24 s (24 k-points, 6 steps) on 16 vCPUs (Intel Xeon).", "r²SCAN+rVV10 single point with band energies, 2 runs (16 atoms, 96 k-points, spin-polarised): 57 s (bands at 24 k-points) and 77 s (bands at 60 k-points) on 16 vCPUs (Intel Xeon).", "Together these used 2.9 vCPU-hours."]}}